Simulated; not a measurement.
{"formula": "KTaO3", "space_group": "Pm-3m", "property": "the elastic constants, and the bulk, shear and Young's moduli", "method": {"name": "small strains, starting from the crystal as relaxed in PBE", "program": "our DFT code", "run_in": "PBE", "as_run": ["Our DFT code strained the relaxed crystal, in PBE."], "in_general": "The cell is strained slightly along each independent direction, its atoms are relaxed, and the elastic constants are read from the stresses, in the ground state's own method and magnetic order. The moduli are Hill's means for a dense polycrystal at 0 K. They say how a perfect crystal gives at first, and nothing of when it yields or breaks. Our DFT code, VASP or ABINIT gives the forces and stresses, and our own scripts fit the constants to them. Outside our DFT code they also relax the atoms, and they correct VASP's stress for its cutoff."}, "notes": ["Our DFT code strained the relaxed crystal, in PBE."], "values": {"bulk_modulus_in_GPa": 188, "shear_modulus_in_GPa": 123, "Young's_modulus_in_GPa": 302}, "structure": {"cell": {"a": 4.025}, "sites": [["K", "1a", 0, 0, 0], ["Ta", "1b", 0.5, 0.5, 0.5], ["O", "3c", 0, 0.5, 0.5]], "relaxed_in": "PBE", "starting_structure": "a measured one from the Crystallography Open Database"}, "notes_on_the_results": {"notes": ["Elastic constants in GPa (atoms relaxed under strains of about 1%): C₁₁ = 415, C₁₂ = 75.1, C₄₄ = 98.4.", "A polycrystal, by Hill's mean: bulk modulus 188 GPa, shear modulus 123 GPa, Young's modulus 302 GPa, Poisson's ratio 0.23."]}, "run_times": {"this_calculation": ["Our DFT code, PBE relaxation in a fixed cell for the elastic constants, 2 runs (5 atoms, 7×7×7 k-mesh, 1 step): 2 s each on 4 vCPUs (Intel Xeon)."]}}